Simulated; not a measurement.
{"fragment": "PF", "formula": "PF", "face": "NiAl(110)", "about": "Part of a network of reactions for the thermal atomic layer deposition of NiAl on itself. The slab was cut from the crystal at rev-vdW-DF2's lattice (a = 2.881 Å), and is 6.2 Å thick, with its lowest 50% of atoms held and Al and Ni outermost. In rev-vdW-DF2 it had the lowest surface energy of 8 endings of 5 low-index faces that aren't polar, each in its smallest cell, at chemical potentials midway between those of the film's equilibria with its two neighbouring solids. In rev-vdW-DF2's tests of this slab with Cl, CO and an adatom, a finer k-mesh than the energies' moved an energy of adsorption by up to 0.02 eV (1.2%), a wider cell (where the site was the same) by 0.01 eV (1.1%), and more held layers by 0.04 eV (2.9%), where the percentages are of those energies' mean size.", "method": "Plane-wave PAW DFT. rev-vdW-DF2 made the structures and vibrations, from starts that learned potentials proposed, and r²SCAN+rVV10, optB88-vdW and RPBE are single points on those structures. optB88-vdW is close kin to rev-vdW-DF2, so their agreement shows little, and RPBE has no dispersion, so it binds large fragments too weakly. A star marks what is adsorbed. Each fragment is alone in its cell on a clean face, where a film that grows is crowded and rough. Energies are electronic, with no zero-point energy unless they say so. The slab is Al32Ni32, with its lowest 32 atoms held, in a cell of 0.94 nm² by 22.5 Å, with a dipole correction. Its k-mesh is 2×2 shifted for structures and 3×3 for energies, which are extrapolated from a Gaussian smearing of 0.2 eV. Each energy had a search for lower electronic states. rev-vdW-DF2's also tested for a magnet, and the other methods have spin only where it found one. Free molecules and solids were relaxed in rev-vdW-DF2 too, in cells and meshes of their own, and each method has one cutoff for them and the slab. Atoms count as bonded within 1.22 times the sum of their covalent radii plus 0.1 Å, and hollows of different stacking aren't told apart. Wavenumbers are with the slab held still, so by the reduced mass the stretch of a bond to one of its atoms is too low, by up to about half where that atom is much the lighter.", "search": "The learned potential PET-MAD relaxed 40 starts, which were made by docking it at random sites. It then tried 16 changes to the lowest. Another learned potential relaxed 48 more starts. DFT relaxed 2 of the proposed structures.", "known_errors": ["Against 9 binding energies of H, O and small molecules on Ru, Rh and Ir, derived from measurements, the mean absolute error was 0.33 eV (29% of the mean size) in rev-vdW-DF2, 0.49 (43%) in r²SCAN+rVV10, 0.33 (29%) in optB88-vdW and 0.29 (25%) in RPBE. In rev-vdW-DF2, all of them were too strong. RPBE's error is mostly that of NH₃ and two alkanes, which it binds too weakly or not at all. In rev-vdW-DF2, 7 differences between them of over 0.2 eV (0.61 on average) were 25% off, and 100% had the right sign. So rev-vdW-DF2 missed our pass mark (0.2 eV and 25%, with differences under 50% off and 85% right in sign). Trends between faces are barely tested. No measured case had a halogen, a precursor or a large ligand, or was on Mo or a compound.", "A random 75 early fragments were searched again, about three times as hard and from another seed. In rev-vdW-DF2 that found a state over 0.1 eV lower (3% of a mean formation energy) in 6 of them, by at most 0.8 eV. The larger ones among them had had about 50 to 65 starts on PET-MAD, where later ones have 112."], "first_starts_that_became_something_else_on_PET-MAD": {"F* + P*": 19}, "formation_energy_eV": {"reaction": "HF(g) + PH3(g) → PF* + 2 H2(g)", "rev-vdW-DF2": -1.38, "r²SCAN+rVV10": -1.57, "optB88-vdW": -1.36, "RPBE": -0.78, "range": "0.79 eV, 62% of their mean size (0.21 eV without RPBE)", "signs": "agree"}, "in_rev-vdW-DF2": {"bonded": "P to 2 Al and 2 Ni", "bonds_to_the_slab_Å": {"P2–Ni(s)": [2.17, 2.17], "P2–Al(s)": [2.42, 2.42]}, "own_bonds_Å": {"F1–P2": 1.62}, "bader_charge_e": -1.01, "bader_charges_e": {"F1": -0.79, "P2": -0.22}, "work_function_eV": {"clean": 4.89, "with_it": 5.15}, "d_band_centre_of_the_bonded_atoms_when_clean_eV": -1.53, "largest_move_of_a_slab_atom_Å": 0.33, "wavenumbers_cm-1": "102 117 227 250 321 745", "poses_and_their_eV_above_it_on_the_structures_mesh": [["P to 2 Al and 2 Ni", 0.0], ["P to 2 Al and 2 Ni", 0.71]], "structure_Å": "F1 0.00 0.00 2.85; P2 0.00 0.00 1.23; Al(s) -1.70 1.21 0.00; Al(s) 1.71 -1.21 0.00; Ni(s) 1.01 1.42 -0.06; Ni(s) -1.00 -1.42 -0.06"}, "run_times": ["a search for a fragment's poses with the learned potential PET-MAD (66 atoms): 170 s on 16 vCPUs (AMD EPYC).", "relaxations with a learned potential, and not DFT (66 atoms): 8 s on one shared H100.", "rev-vdW-DF2 relaxation of a slab, 3 runs (64 to 66 atoms): 23 to 49 s each on 16 vCPUs (AMD EPYC).", "rev-vdW-DF2 single point on a slab, with a search for lower electronic states, 3 runs (64 to 66 atoms): 11 to 193 s each on 16 vCPUs (AMD EPYC).", "r²SCAN+rVV10 single point on a slab, with a search for lower electronic states, 2 runs (64 to 66 atoms): 71 to 135 s each on 16 vCPUs (AMD EPYC).", "optB88-vdW single point on a slab, with a search for lower electronic states, 2 runs (64 to 66 atoms): 18 to 47 s each on 16 vCPUs (AMD EPYC).", "RPBE single point on a slab, with a search for lower electronic states, 2 runs (64 to 66 atoms): 17 to 30 s each on 16 vCPUs (AMD EPYC).", "rev-vdW-DF2 force constants of an adsorbate by finite differences in the DFT code (66 atoms): 163 s on 16 vCPUs (AMD EPYC)."]}